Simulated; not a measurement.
{"formula": "CsTl(HF2)2", "space_group": "I422", "property": "refractive index and optical absorption", "method": {"name": "r²SCAN with spin–orbit coupling, by independent particles, with the shift that would give HSE06's gap without the coupling, and without excitons, local fields or phonons", "program": "dft", "known_error": "In our tests it missed 15 measured gaps of compounds of Tl, Pb or Bi by 0.4 eV on average, mostly too low, and eight refractive indices were 4% too high."}, "notes": ["Each transition is smeared by 0.1 eV, which limits how well an onset is placed.", "In our tests on five halides of Tl or Pb, HSE06's gap with the coupling was 0.4 to 1.0 eV narrower than the measured one.", "The remaining notes are on the crystal's structure and ground state.", "Without spin–orbit coupling, the gap in r²SCAN of a halide of Tl or Pb is typically about 10% too narrow.", "With spin–orbit coupling a gap in r²SCAN is usually too narrow, so it needn't be nearer the real one than the gap without."], "values": {"refractive_index_at_long_wavelengths": 1.59, "electronic_permittivity": 2.54, "refractive_index_at_589_nm": 1.61, "birefringence_at_long_wavelengths": 0.0, "birefringence_at_589_nm": 0.0, "abbe_number": 43, "onset_of_direct_absorption_at_1_per_μm_eV": 6.27, "onset_above_band_gap_eV": 0.34, "onset_of_direct_absorption_at_10_per_μm_eV": 6.28, "direct_absorption_at_589_nm_per_μm": 0, "efficiency_of_an_ideal_solar_cell_0.5_μm_thick_by_direct_absorption_percent": 0.0}, "structure": {"cell": {"a": 5.962, "c": 7.569}, "sites": [["Cs", "2a", 0, 0, 0], ["Tl", "2b", 0, 0, 0.5], ["H", "4d", 0, 0.5, 0.25], ["F", "8j", 0.1351, 0.6351, 0.25]], "relaxed_in": "r²SCAN", "starting_structure": "a calculated one from the Open Quantum Materials Database"}, "ground_state": {"method": "r²SCAN", "program": "dft", "energy_above_hull_meV_per_atom": 15, "magnetic_order": "none"}, "notes_on_the_results": {"notes": ["Every transition is moved up by 0.85 eV, which without the coupling would make the least direct gap 7.00 eV, as in HSE06. The coupling narrows r²SCAN's least direct gap by 0.74 eV, to 5.41 eV, which the shift makes 6.27 eV. It narrows r²SCAN's band gap by 0.53 eV, and the same change turns the 6.46 eV in HSE06 into 5.93 eV.", "Up to 13 eV, the mean ε₂, smoothed by 0.1 eV, has peaks of 3.5 at 6.6 eV, 4.0 at 7.7 eV, 2.0 at 9.4 eV and 1.4 at 10.9 eV.", "Without the coupling, by the same functional and shift, absorption would reach 1 per μm at 7.00 eV, which is 0.54 eV above its band gap of 6.46 eV; the index at 589 nm would be 1.60; the Abbe number would be 46.4; a film's efficiency would be 0.0%."]}, "run_times": {"this_property": ["HSE06 single point with band energies (8 atoms, 75 k-points, bands at 5 k-points): 6 s on 16 vCPUs (AMD EPYC).", "r²SCAN+SOC single point with band energies (8 atoms, 75 k-points, with a search for the band edges over many further k-points): 8 s on 16 vCPUs (Intel Xeon).", "r²SCAN+SOC single point with independent-particle optics (8 atoms, 6×6×6 k-mesh, 30×30×30 k-mesh for the optics, 112 bands): 4.7 min on 16 vCPUs (AMD EPYC).", "r²SCAN single point with independent-particle optics (8 atoms, 6×6×6 k-mesh, 30×30×30 k-mesh for the optics, 56 bands): 55 s on 16 vCPUs (AMD EPYC).", "r²SCAN single point with independent-particle optics (8 atoms, 5×5×5 k-mesh, 56 bands, k·p interpolation between the k-points): 27 s on 4 vCPUs (Intel Xeon).", "Together these used 96 vCPU-minutes."]}}